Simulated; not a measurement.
{"material": "Al0.75Sc0.25N with O on 6.25% of the anion sites and compensating vacancies on 2.08% of the cation sites, stress-free", "wanted": "its permittivity, stiffness and piezoelectric constants", "series": ["Wurtzites with 3 O on anion sites and 1 cation vacancy, in a cell of 48 formula units, stress-free: the host changes", "Al0.75Sc0.25N with 3n O on anion sites and n cation vacancies, in a cell of 48 formula units, stress-free: the number n changes"], "method": "Plane-wave PAW DFT in our DFT code, at 0 K, in a neutral periodic cell of 48 formula units, Al35Sc12N45O3, with a smooth cutoff centred at 570 eV (510 in HSE06). Structures were searched with the learned potential PET-MAD, and relaxed on the forces of r²SCAN+rVV10. The cations are in one fixed quasi-random arrangement. Vacancies and guest anions are on the lowest sites that a search of the stress-free phase found. The cell's a and c are relaxed, and it keeps its hexagonal shape. Values in r²SCAN, PBEsol, LDA and HSE06 are each relaxed again in that functional, on its own lattice. Gaps are between the last filled and the first empty level on four k-points that include Γ, after a search for lower electronic states. Optical permittivities and Born charges are by perturbation theory, on k-points that our DFT code refines. The ions' harmonic response, the stiffness and the Berry phases are by finite differences on the k-point (¼, ¼, ¼), and in HSE06 on those four points.", "definitions": "Permittivities are relative and at fixed strain, stiffnesses are at fixed field, and piezoelectric constants are the proper ones. All are those of one domain, with no part from moving walls, hopping defects or a change of phase. Axis 3 is c, from a cation to the anion that it bonds along c, and the tensors are averaged about it. d33f = e33/C33 and e31f = e31 − e33·C13/C33 are a clamped film's, kt² = e33²/(e33² + ε₀·ε33·C33), and the sound speed is the longitudinal one at open circuit. The effective polar frequency is that at which one vibration with all the Born charges' strength would give the ions' part of the permittivity. The shifts are means along axis 3, for a field or a strain along it, and linearity is tested only there. Coordinations are Hoppe's effective ones.", "known_errors": ["Mean errors of r²SCAN+rVV10 against measurements at room temperature, with marks that were set beforehand: undoped wurtzites' stiffness, 5% on 15 values (mark 10%); undoped wurtzites' piezoelectric constants, 17% on 6 values (mark 20%); undoped wurtzites' static permittivity, 8% on 5 values (mark 15%); AlScN's stiffness, 5% on 14 values (mark 10%) and 8% on 6 changes with doping (mark 50%); AlScN's piezoelectric constants e, 10% on 11 values (mark 20%) and 22% on 2 changes with doping (mark 50%); AlScN's piezoelectric constants d, 13% on 7 values (mark 30%); d33 in wurtzite alloys other than AlScN, 57% on 4 values (mark 30%), which misses; their gain in d33, 37% on 6 changes with doping (mark 50%); AlN alloys' coupling, 36% on 7 values (mark 30%) and 65% on 2 changes with doping (mark 50%), which misses; AlN alloys' sound speed, 6% on 5 values (mark 7%) and 20% on 3 changes with doping (mark 50%); AlN alloys' static permittivity, 19% on 8 values (mark 20%); wurtzites' optical permittivity, 12% on 11 values (mark 10%) and 37% on 5 changes with doping (mark 50%), which misses.", "For AlN and its alloys alone, the sizes were off by these amounts: static permittivity −35 to +15% (9 values); constants e −13 to +24% (14 values); constants d −22 to +28% (9 values); coupling −4 to +94% (7 values); stiffness −16 to +14% (19 values); optical permittivity −6 to −3% (3 values).", "Most alloys' measured values are films' or resonators', and laboratories differ by up to about half, so that error may not all be the method's. Strained films, GaN's piezoelectric constants and hosts other than AlN, GaN and ZnO weren't checked against measurements.", "Against denser k-meshes, in three alloys, the semilocal permittivities, stiffnesses and e33 moved by 0.2% at most, and the shears' e by under 2%.", "In 8 polar cells VASP, along our DFT code's patterns of shifts, differed on average by 12.6% in the ions' part of ε33, 1.2% in e33 and 0.3% in C33.", "In 12 nitride alloys, the standard deviation between two or three quasi-random arrangements was 0 to 8% in e33, 1 to 12% in d33f and 0 to 5% in ε33."], "phases": {"wurtzite": {"static_permittivity_33": {"r²SCAN+rVV10": 11.52, "r²SCAN": 11.54, "PBEsol": 12.33, "LDA": 12.08, "HSE06": 11.39}, "static_permittivity_11": {"r²SCAN+rVV10": 8.85, "r²SCAN": 8.89, "PBEsol": 9.38, "LDA": 9.2, "HSE06": 8.71}, "optical_permittivity_33": {"r²SCAN+rVV10": 4.82, "r²SCAN": 4.8, "PBEsol": 5.26, "LDA": 5.2, "HSE06": 4.61}, "optical_permittivity_11": {"r²SCAN+rVV10": 4.66, "r²SCAN": 4.64, "PBEsol": 5.05, "LDA": 5.0, "HSE06": 4.47}, "e33_C_per_m2": {"r²SCAN+rVV10": 2.05, "r²SCAN": 1.97, "PBEsol": 2.15, "LDA": 2.25, "HSE06": 2.04}, "e31_C_per_m2": {"r²SCAN+rVV10": -0.66, "r²SCAN": -0.64, "PBEsol": -0.68, "LDA": -0.72, "HSE06": -0.65}, "e15_C_per_m2": {"r²SCAN+rVV10": -0.27, "r²SCAN": -0.25, "PBEsol": -0.27, "LDA": -0.29, "HSE06": -0.26}, "d33_pm_per_V": {"r²SCAN+rVV10": 12.8, "r²SCAN": 12.0, "PBEsol": 15.5, "LDA": 16.1, "HSE06": 12.7}, "d31_pm_per_V": {"r²SCAN+rVV10": -4.8, "r²SCAN": -4.5, "PBEsol": -5.7, "LDA": -5.9, "HSE06": -4.7}, "d15_pm_per_V": {"r²SCAN+rVV10": -2.6, "r²SCAN": -2.5, "PBEsol": -2.9, "LDA": -3.0, "HSE06": -2.5}, "d33f_pm_per_V": {"r²SCAN+rVV10": 8.17, "r²SCAN": 7.81, "PBEsol": 9.46, "LDA": 9.63, "HSE06": 8.17}, "e31f_C_per_m2": {"r²SCAN+rVV10": -1.65, "r²SCAN": -1.56, "PBEsol": -1.81, "LDA": -1.93, "HSE06": -1.64}, "thickness_coupling_kt2_percent": {"r²SCAN+rVV10": 14.1, "r²SCAN": 13.1, "PBEsol": 15.7, "LDA": 16.9, "HSE06": 14.2}, "C33_GPa": {"r²SCAN+rVV10": 251, "r²SCAN": 253, "PBEsol": 227, "LDA": 234, "HSE06": 250}, "C11_GPa": {"r²SCAN+rVV10": 317, "r²SCAN": 316, "PBEsol": 298, "LDA": 312, "HSE06": 319}, "C12_GPa": {"r²SCAN+rVV10": 145, "r²SCAN": 142, "PBEsol": 141, "LDA": 150, "HSE06": 144}, "C13_GPa": {"r²SCAN+rVV10": 121, "r²SCAN": 118, "PBEsol": 119, "LDA": 126, "HSE06": 121}, "C44_GPa": {"r²SCAN+rVV10": 101, "r²SCAN": 101, "PBEsol": 93, "LDA": 97, "HSE06": 102}, "sound_speed_along_c_km_per_s": {"r²SCAN+rVV10": 9.36, "r²SCAN": 9.37, "PBEsol": 9.01, "LDA": 9.1, "HSE06": 9.36}, "gap_eV": {"r²SCAN+rVV10": 3.73, "r²SCAN": 3.74, "PBEsol": 3.26, "LDA": 3.24, "HSE06": 4.65}, "lattice_constants_A": {"r²SCAN+rVV10": [3.221, 4.999], "r²SCAN": [3.225, 5.012], "PBEsol": [3.228, 4.994], "LDA": [3.203, 4.947], "HSE06": [3.223, 4.999]}, "what_explains_them_in_r²SCAN+rVV10": {"c_over_a": 1.552, "mean_u": 0.3931, "least_and_most_buckling_of_a_column_A": [0.07, 0.65], "volume_per_cation_site_A3": 22.46, "density_g_per_cm3": 3.33, "by_element": {"Al": {"coordination": 4.0, "bond_A": 1.895, "bader_charge_e": 2.5, "born_charge_11_33_e": [2.61, 2.71], "shift_against_N_pm_per_MV_per_cm": 0.24, "shift_against_N_pm_per_percent_of_strain": 0.95}, "Sc": {"coordination": 4.1, "bond_A": 2.073, "bader_charge_e": 1.9, "born_charge_11_33_e": [3.01, 3.26], "shift_against_N_pm_per_MV_per_cm": 0.43, "shift_against_N_pm_per_percent_of_strain": 2.05}, "N": {"coordination": 3.8, "bond_A": 1.927, "bader_charge_e": -2.34, "born_charge_11_33_e": [-2.69, -2.79]}, "O": {"coordination": 2.8, "bond_A": 1.873, "bader_charge_e": -1.59, "born_charge_11_33_e": [-2.04, -2.84], "shift_against_N_pm_per_MV_per_cm": 0.06, "shift_against_N_pm_per_percent_of_strain": -0.31}}, "largest_shear_stress_that_the_held_shape_leaves_GPa": 1.5, "vacancies'_and_guest_anions'_sites": [{"what": "cation vacancy", "bonded_sites": ["N", "O", "O", "O"]}, {"what": "O", "bonded_sites": ["Al", "Al", "Al", "vacancy"], "nearest_vacancy_A": 1.9}, {"what": "O", "bonded_sites": ["Al", "Sc", "Sc", "vacancy"], "nearest_vacancy_A": 1.9}, {"what": "O", "bonded_sites": ["Al", "Sc", "Sc", "vacancy"], "nearest_vacancy_A": 1.9}], "effective_polar_frequency_11_33_per_cm": [623, 516], "ions'_part_of_the_permittivity_33": {"linear": 6.7, "between fields of ±1 MV/cm": 6.7}, "with_the_ions_clamped": {"e33_C_per_m2": -0.48, "C33_GPa": 387}, "ions'_part_of_e33_C_per_m2": {"linear": 2.53, "between strains of ±0.5%": 2.53}}}}, "changes": {"from": "AlN with Sc on 25% of the cation sites, stress-free", "the wurtzite phase's static permittivity along c": {"r²SCAN+rVV10": -0.45, "r²SCAN": -0.44, "PBEsol": -0.47, "LDA": -0.5, "HSE06": -0.47, "methods_agree_on_the_sign": "yes"}, "the wurtzite phase's e33, in C/m²": {"r²SCAN+rVV10": -0.2, "r²SCAN": -0.2, "PBEsol": -0.21, "LDA": -0.24, "HSE06": -0.23, "methods_agree_on_the_sign": "yes"}, "the wurtzite phase's d33 with its plane clamped, in pm/V": {"r²SCAN+rVV10": -0.89, "r²SCAN": -0.85, "PBEsol": -1.09, "LDA": -1.21, "HSE06": -1.03, "methods_agree_on_the_sign": "yes"}, "the wurtzite phase's thickness coupling kt², in %": {"r²SCAN+rVV10": -2.0, "r²SCAN": -1.9, "PBEsol": -2.3, "LDA": -2.6, "HSE06": -2.4, "methods_agree_on_the_sign": "yes"}, "the wurtzite phase's C33, in GPa": {"r²SCAN+rVV10": 3, "r²SCAN": 2, "PBEsol": 3, "LDA": 4, "HSE06": 4, "methods_agree_on_the_sign": "yes"}}, "r²SCAN+rVV10_structure_of_the_wurtzite_phase": {"cell_A": [[9.664, 0.0, 0.0], [0.0, 11.159, 0.0], [0.0, 0.0, 9.999]], "fractional_positions": {"Al": "0.9985 0.0017 0.0015; 0.1548 0.2500 0.0017; 0.9980 0.1631 0.2516; 0.1636 0.4139 0.2548; 0.9932 0.0003 0.5023; 0.1503 0.2512 0.5027; 0.9919 0.1669 0.7528; 0.1532 0.4138 0.7493; 0.9966 0.4981 0.9985; 0.0042 0.6689 0.2522; 0.1574 0.9178 0.2556; 0.9924 0.4980 0.5056; 0.1549 0.7527 0.5070; 0.9910 0.6639 0.7484; 0.1585 0.9191 0.7486; 0.3288 0.1750 0.2619; 0.5043 0.4106 0.2682; 0.5095 0.2459 0.5021; 0.5067 0.7535 0.9950; 0.5067 0.9202 0.2563; 0.5126 0.7520 0.5069; 0.5061 0.9147 0.7470; 0.8338 0.2484 0.0010; 0.6688 0.1613 0.2579; 0.6750 0.9974 0.5043; 0.8330 0.2493 0.5043; 0.6739 0.1649 0.7495; 0.8361 0.4164 0.7548; 0.6707 0.5035 0.9982; 0.8407 0.7486 0.0003; 0.8382 0.9178 0.2540; 0.6783 0.5022 0.5077; 0.8348 0.7497 0.5016; 0.6785 0.6713 0.7538; 0.8400 0.9145 0.7490", "Sc": "0.1641 0.7483 0.9888; 0.3317 0.0038 0.0047; 0.4995 0.2634 0.0028; 0.3323 0.9944 0.4839; 0.3258 0.1656 0.7357; 0.5046 0.4186 0.7336; 0.3334 0.6689 0.2536; 0.3255 0.4916 0.4804; 0.3339 0.6683 0.7316; 0.6753 0.9985 0.9941; 0.8371 0.4130 0.2439; 0.6682 0.6691 0.2409", "N": "0.9998 0.0018 0.1927; 0.1611 0.2503 0.1930; 0.9939 0.1625 0.4421; 0.1374 0.4071 0.4414; 0.9973 0.0046 0.6920; 0.1432 0.2544 0.6905; 0.9945 0.1653 0.9441; 0.0163 0.5081 0.1850; 0.1580 0.7584 0.1958; 0.9977 0.6625 0.4448; 0.1453 0.9109 0.4435; 0.9955 0.5007 0.6957; 0.1462 0.7558 0.6995; 0.9878 0.6545 0.9360; 0.1561 0.9258 0.9376; 0.3314 0.0042 0.2245; 0.5012 0.2462 0.2129; 0.3282 0.1840 0.4553; 0.5231 0.4099 0.4620; 0.3326 0.9825 0.6951; 0.5136 0.2391 0.6910; 0.3198 0.1807 0.9444; 0.3357 0.4865 0.2536; 0.4989 0.7664 0.1823; 0.3333 0.6846 0.4700; 0.5203 0.9105 0.4443; 0.3137 0.4890 0.6935; 0.5223 0.7537 0.6941; 0.5015 0.9111 0.9348; 0.6705 0.9991 0.2031; 0.8323 0.2348 0.1908; 0.6719 0.1614 0.4482; 0.8326 0.4141 0.4514; 0.6740 0.9990 0.6984; 0.8325 0.2519 0.6952; 0.6741 0.1747 0.9375; 0.8330 0.4148 0.9508; 0.6529 0.4908 0.1853; 0.8491 0.7569 0.1900; 0.6711 0.6644 0.4489; 0.8349 0.9140 0.4452; 0.6866 0.5112 0.6965; 0.8363 0.7529 0.6915; 0.6721 0.6688 0.9495; 0.8508 0.9072 0.9379", "O": "0.1322 0.4013 0.9330; 0.5253 0.4274 0.9326; 0.3503 0.6844 0.9371"}}, "run_times": ["one phase's search with PET-MAD, and its r²SCAN+rVV10 relaxations in our DFT code, 2 runs (95 atoms): 926 to 4,198 s each on 4 vCPUs (AMD EPYC).", "r²SCAN+rVV10 relaxations and responses to fields and strains, for 1 phase, in our DFT code (95 atoms): 602 s on 16 vCPUs (AMD EPYC).", "the phases relaxed again in r²SCAN, in our DFT code, with steps from PET-MAD (95 atoms): 71 s on 8 vCPUs (AMD EPYC).", "r²SCAN relaxations and responses to fields and strains, for 1 phase, in our DFT code (95 atoms): 485 s on 16 vCPUs (AMD EPYC).", "the phases relaxed again in PBEsol, in our DFT code, with steps from PET-MAD (95 atoms): 54 s on 8 vCPUs (AMD EPYC).", "PBEsol relaxations and responses to fields and strains, for 1 phase, in our DFT code (95 atoms): 368 s on 16 vCPUs (AMD EPYC).", "the phases relaxed again in LDA, in our DFT code, with steps from PET-MAD (95 atoms): 59 s on 8 vCPUs (AMD EPYC).", "LDA relaxations and responses to fields and strains, for 1 phase, in our DFT code (95 atoms): 257 s on 16 vCPUs (AMD EPYC).", "HSE06 relaxations and responses to fields and strains, for 1 phase, in our DFT code (95 atoms): 114 s on one H200."]}